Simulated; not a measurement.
{"conductor": "MoSi2 (C11b)", "space_group": "I4/mmm (139)", "shape": "a free-standing (001) film with both faces ending in Si that, as cut, lies 1.29 Å above the next layer, of Mo", "atoms_in_the_bare_cut's_repeat": "Mo2Si4", "cover_on_the_upper_face": "Cl", "nominal_thickness_nm_at_r²SCAN's_lattice": 0.78, "series": ["The (001) films of MoSi2 (C11b) with both faces ending in Si that, as cut, lies 1.29 Å above the next layer, of Mo, with Cl on the upper face", "Covers on the 0.78 nm (001) film of MoSi2 (C11b) with both faces ending in Si that, as cut, lies 1.29 Å above the next layer, of Mo"], "about": "The ballistic conductance counts the channels that are open along the current, with the atoms at rest. It's the most that this perfect periodic structure could pass, with ideal contacts, and isn't a resistivity: a real line conducts far less once it's longer than a mean free path, and roughness can scatter its surface's states most.", "method": "Plane-wave PAW DFT in VASP, in r²SCAN, PBEsol and RPBE, at 450 eV, with the datasets Si, Cl and Mo_pv, about 13 Å of vacuum and no dipole correction. The structure is r²SCAN's, and in PBEsol and RPBE it's scaled evenly to that method's own bulk volume, without being relaxed again. The self-consistent run, which gives the work function, has a Gaussian smearing of 0.06 eV, and k-points that span 60 Å or more. In its fixed potential we took the bands and their slopes at 459 k-points in r²SCAN, on a mesh that is 2 times as fine near the Fermi level. Our own script then continued each level linearly across its cell of that mesh, found the chemical potential at 300 K, and averaged the number of open channels over the electrons' energies. The bulk's values are calculated likewise, along the same direction. The nominal thickness is that of a layer that holds the conductor's atoms at the bulk's mean volume for an atom. The adsorption energy is over the bare film and half of a molecule of Cl2, at 0 K and with no zero-point energy, so a negative one binds. 1 fΩ m² is 10⁻¹⁵ Ω m², and one quantum is 77.5 µS.", "structure_found_by": "It's a flat cut through the crystal. It keeps r²SCAN's bulk lattice along its plane, in the shortest repeat. PBEsol relaxed all its atoms, both as cut and from a shaken start with no symmetry. The shaken one ended no lower, to within 4 meV, so r²SCAN then relaxed the other. Longer repeats and other packings weren't searched, so it needn't be the lowest form, and a real film might reconstruct or break up. One Cl atom in each repeat was then set on the upper face at 6 places in turn, and the whole film was shaken and relaxed in PBEsol. Those ended up to 0.76 eV apart, and r²SCAN relaxed the lowest, in any symmetry that it nearly had and that cost it no energy. Other coverages, other orders and starts beneath the face weren't tried. The cover has one atom in each repeat of the bare film, or 9.7 per nm². It's perfectly ordered, so it changes the bands but scatters nothing. Its atoms lie 3.2 Å apart, in rows that are 3.2 Å apart and run at 0° to [010] and 45° to [110]. r²SCAN's relaxation has 0.1 eV of smearing, and k-points that span 40 Å or more. With those it also tried a start with parallel moments and one with mixed signs. No moment of 0.1 μB stayed that lowers the cell by 3 meV, so the final runs start with no spin.", "tests": "Our sums gave free electrons' exact conductance within 1% in one, two and three dimensions, but they can miscount at a node or a small gap, usually upwards, unless the mesh there is very fine. Several metals' bulk conductances are within about 1% of those that a second code, our DFT code, gave by another method, and CoSi's and CuAl2's within 3%. A finer mesh moved most tested bulks' by at most about 1%. In seven films, of Cu, Ru, Mo, NiAl, MoP, CoSi and NbAs, a cutoff of 600 eV, 5 Å more vacuum, denser k-points or a finer mesh for the bands moved r²SCAN's conductance by at most 1.1%, its excess energy by 0.4% and its work function by 0.03 eV (0.7%). ", "lab_check": "The conductance hasn't been checked against measurements. The work functions missed our check, on 24 clean faces of ten elements, in films of 1.5 nm or more, against Derry, Kern and Worth's recommended values (as arXiv:1902.07811 quotes them). On average r²SCAN's were 0.28 eV (5.9%) off, PBEsol's 0.20 eV (4.2%) and RPBE's 0.41 eV (8.7%), mostly too low, where our mark was 5%. Their changes between faces were 38 to 43% off, against a mark of 35%, though about 89% had the right sign.", "doubts": ["Some of these results are doubtful; see the notes after them."], "results": {"r²SCAN": {"ballistic_conductance_along": {"[010]": {"in_quanta_of_2e2_over_h_per_nm_of_width": 5.01, "per_area_of_the_cross_section_per_fOhm_m2": 0.497, "the_bulk's_per_fOhm_m2": 0.108, "over_the_bulk's": 4.59, "over_the_bare_film's": 1.56, "quanta_with_the_chemical_potential_shifted_by_eV": {"-0.2": 5.09, "-0.1": 4.83, "+0.1": 6.11, "+0.2": 6.76}, "conductivity_over_the_bulk's_if_all_states_had_one_lifetime": 3.19}, "[110]": {"in_quanta_of_2e2_over_h_per_nm_of_width": 5.15, "per_area_of_the_cross_section_per_fOhm_m2": 0.511, "the_bulk's_per_fOhm_m2": 0.113, "over_the_bulk's": 4.54, "over_the_bare_film's": 1.57, "quanta_with_the_chemical_potential_shifted_by_eV": {"-0.2": 4.78, "-0.1": 4.71, "+0.1": 6.16, "+0.2": 6.45}, "conductivity_over_the_bulk's_if_all_states_had_one_lifetime": 3.19}}, "density_of_states_at_the_chemical_potential_per_eV_and_atom_of_the_conductor": 0.42, "the_bulk's_density_of_states": 0.0679, "mean_of_the_two_faces'_work_functions_eV": 4.87, "adsorption_energy_eV_per_atom": -2.17}, "PBEsol": {"lengths_scaled_by": 0.9975, "ballistic_conductance_along": {"[010]": {"in_quanta_of_2e2_over_h_per_nm_of_width": 6.43, "per_area_of_the_cross_section_per_fOhm_m2": 0.639, "the_bulk's_per_fOhm_m2": 0.118, "over_the_bulk's": 5.43, "over_the_bare_film's": 1.54, "quanta_with_the_chemical_potential_shifted_by_eV": {"-0.2": 5.37, "-0.1": 5.1, "+0.1": 7.92, "+0.2": 5.61}, "conductivity_over_the_bulk's_if_all_states_had_one_lifetime": 3.17}, "[110]": {"in_quanta_of_2e2_over_h_per_nm_of_width": 6.28, "per_area_of_the_cross_section_per_fOhm_m2": 0.624, "the_bulk's_per_fOhm_m2": 0.122, "over_the_bulk's": 5.13, "over_the_bare_film's": 1.51, "quanta_with_the_chemical_potential_shifted_by_eV": {"-0.2": 4.91, "-0.1": 4.85, "+0.1": 7.48, "+0.2": 5.32}, "conductivity_over_the_bulk's_if_all_states_had_one_lifetime": 3.17}}, "density_of_states_at_the_chemical_potential_per_eV_and_atom_of_the_conductor": 0.705, "the_bulk's_density_of_states": 0.0801, "mean_of_the_two_faces'_work_functions_eV": 4.8, "adsorption_energy_eV_per_atom": -2.06}, "RPBE": {"lengths_scaled_by": 1.0085, "ballistic_conductance_along": {"[010]": {"in_quanta_of_2e2_over_h_per_nm_of_width": 6.06, "per_area_of_the_cross_section_per_fOhm_m2": 0.596, "the_bulk's_per_fOhm_m2": 0.112, "over_the_bulk's": 5.34, "over_the_bare_film's": 1.75, "quanta_with_the_chemical_potential_shifted_by_eV": {"-0.2": 5.11, "-0.1": 5.04, "+0.1": 7.74, "+0.2": 5.45}, "conductivity_over_the_bulk's_if_all_states_had_one_lifetime": 3.26}, "[110]": {"in_quanta_of_2e2_over_h_per_nm_of_width": 6.03, "per_area_of_the_cross_section_per_fOhm_m2": 0.592, "the_bulk's_per_fOhm_m2": 0.116, "over_the_bulk's": 5.11, "over_the_bare_film's": 1.72, "quanta_with_the_chemical_potential_shifted_by_eV": {"-0.2": 4.65, "-0.1": 4.8, "+0.1": 7.36, "+0.2": 5.16}, "conductivity_over_the_bulk's_if_all_states_had_one_lifetime": 3.26}}, "density_of_states_at_the_chemical_potential_per_eV_and_atom_of_the_conductor": 0.661, "the_bulk's_density_of_states": 0.0802, "mean_of_the_two_faces'_work_functions_eV": 4.75, "adsorption_energy_eV_per_atom": -1.74}}, "agreement_on_the_conductance_per_area": {"[010]": {"range_across_methods_as_percent_of_their_mean": 25, "it_is": "above the bulk's in every method"}, "[110]": {"range_across_methods_as_percent_of_their_mean": 20, "it_is": "above the bulk's in every method"}}, "inside_the_film": {"about": "In r²SCAN. The shares of the conductance along [010] weigh each state by its projections on the atoms' spheres, which favour d orbitals.", "layers": 6, "spacings_of_the_top_layers_in_the_bulk_and_here_A": [[1.288, 1.299], [1.288, 1.279], [1.334, 1.276]], "the_cover": {"atoms_per_nm2": 9.7, "height_over_the_conductor's_highest_atom_A": 2.04, "bonds_within_1.25_times_its_shortest_A": {"Si": [2.04]}, "percent_of_the_conductance": 3.1}, "percent_of_the_conductance_by_layer_from_the_top": [["Si", 2.8], ["Mo", 42.6], ["Si", 1.7], ["Si", 1.7], ["Mo", 38.3], ["Si", 9.8]]}, "structure_in_r²SCAN": {"repeat_A": [[3.2033, 0.0, 0.0], [0.0, 3.2033, 0.0]], "currents'_directions": {"[010]": [1.0, 0.0, 0.0], "[110]": [0.707, -0.707, 0.0]}, "atoms_A": [["Si", 1.683, 1.684, 7.542], ["Mo", 0.081, 0.082, 8.756], ["Si", 1.683, 1.684, 10.044], ["Si", 0.081, 0.082, 11.32], ["Mo", 1.683, 1.684, 12.599], ["Si", 0.081, 0.082, 13.898], ["Cl", 0.081, 0.082, 15.939]]}, "notes_on_the_results": {"doubts": ["Cl atoms this close in their rows probably repel one another, so they bind more weakly than in a sparser cover, and their overlap may be much of the change in conductance.", "Of the bare film. In r²SCAN, PBEsol and RPBE the conductance changes by over half within 0.1 eV of the chemical potential, so a small error in the levels would move it much."]}, "run_times": ["r²SCAN relaxation of a bulk crystal, in VASP, 2 runs (3 atoms): 66 to 120 s each on 16 vCPUs (AMD EPYC).", "r²SCAN bands of a bulk crystal, in VASP (3 atoms): 1,870 s on 32 vCPUs (AMD EPYC).", "PBEsol relaxation of a bulk crystal, in VASP, 2 runs (3 atoms): 22 to 82 s each on 16 vCPUs (AMD EPYC).", "PBEsol bands of a bulk crystal, in VASP (3 atoms): 636 s on 32 vCPUs (AMD EPYC).", "RPBE relaxation of a bulk crystal, in VASP, 2 runs (3 atoms): 21 to 88 s each on 16 vCPUs (AMD EPYC).", "RPBE bands of a bulk crystal, in VASP (3 atoms): 575 s on 32 vCPUs (AMD EPYC).", "PBEsol relaxation of a film, in VASP, 9 runs (6 to 7 atoms): 24 to 692 s each on 16 vCPUs (AMD EPYC).", "r²SCAN relaxation of a film, in VASP, 2 runs (6 to 7 atoms): 68 to 210 s each on 16 vCPUs (AMD EPYC).", "r²SCAN single point of a film, in VASP, 5 runs (6 to 7 atoms): 83 to 242 s each on 16 vCPUs (AMD EPYC, Intel Xeon).", "r²SCAN bands of a film, in VASP, 2 runs (6 to 7 atoms): 638 to 911 s each on 16 vCPUs (AMD EPYC, Intel Xeon).", "r²SCAN single point of a bulk crystal, in VASP (3 atoms): 104 s on 16 vCPUs (Intel Xeon).", "PBEsol bands of a film, in VASP, 2 runs (6 to 7 atoms): 238 to 414 s each on 16 vCPUs (AMD EPYC).", "PBEsol single point of a bulk crystal, in VASP (3 atoms): 59 s on 16 vCPUs (Intel Xeon).", "RPBE bands of a film, in VASP, 2 runs (6 to 7 atoms): 397 to 426 s each on 16 vCPUs (AMD EPYC).", "RPBE single point of a bulk crystal, in VASP (3 atoms): 60 s on 16 vCPUs (Intel Xeon).", "PBEsol relaxation of a film, in VASP, which ended unfinished (7 atoms): 1,178 s on 16 vCPUs (AMD EPYC).", "r²SCAN relaxation of a molecule, in VASP, 2 runs (2 atoms): 20 to 36 s each on 16 vCPUs (Intel Xeon).", "r²SCAN single point of a molecule, in VASP (2 atoms): 18 s on 16 vCPUs (AMD EPYC).", "PBEsol single point of a film, in VASP (6 atoms): 58 s on 16 vCPUs (AMD EPYC).", "PBEsol relaxation of a molecule, in VASP, 2 runs (2 atoms): 10 to 11 s each on 16 vCPUs (Intel Xeon).", "PBEsol single point of a molecule, in VASP (2 atoms): 6 s on 16 vCPUs (Intel Xeon).", "RPBE single point of a film, in VASP (6 atoms): 66 s on 16 vCPUs (AMD EPYC).", "RPBE relaxation of a molecule, in VASP, 2 runs (2 atoms): 8 to 14 s each on 16 vCPUs (AMD EPYC).", "RPBE single point of a molecule, in VASP (2 atoms): 9 s on 16 vCPUs (AMD EPYC)."]}